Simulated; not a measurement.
{"film": "amorphous Ga–Zn oxide (Ga:Zn = 2:1)", "defect": "one added F", "series": "Added F atoms in amorphous Ga–Zn oxide (Ga:Zn = 2:1), from site to site", "method": "Plane-wave PAW DFT in our DFT code, at the one k-point (¼, ¼, ¼) and at the film's own fixed lattice. r²SCAN found the structures, with the middle of a smooth cutoff at 330 eV in the searches and then at 540 eV. HSE06, DD-PBE0 and HISS are single points at those structures, at 510 eV. DD-PBE0 has 1/ε∞ = 0.313 of exact exchange, by the film's calculated ε∞, and HISS is a double range-separated hybrid. An even number of electrons was relaxed without spin, and then tested for a lower magnetic state in r²SCAN, but not in the hybrids. \"HSE06, relaxed\" is no single point, but has each structure converged again in HSE06. At each charge DFT relaxed starting structures about the site. Where a first round of those gave a form of the wanted sort, with an even number of electrons, a learned potential proposed more. The lowest form of that sort was taken, which needn't be the lowest in the cell. Where hops were searched, it then settled, step by step, into any lower minimum that it reaches with its charge kept, either over less than 0.2 eV or, if that minimum is no hop away, by a way no higher than its lowest hop. The film wasn't annealed about it. Only the ion F⁻ was searched, between the film's atoms or in the place of an O that it pushes out. The first starts lay within about 3.5 Å of the chosen O, and were followed wherever they relaxed to. A formation energy has the Fermi level at the same method's conduction edge, counts F from ½F₂ at rest, and has Kumagai and Oba's correction for a charge's images. The edges are from a 2×2×2 mesh through Γ. Electrons that spread over more than a quarter of the atoms are the band's, and give no value. Atoms' charges and spins, lengths and harmonic wavenumbers are r²SCAN's, the last with all but the defect's own atoms held. A free energy adds the ideal gases, those atoms' modes and an O₂'s spin states, less the chosen O's three modes for each O of the film that those atoms include or replace, and no other change in the film's vibrations or edges. To see whether the glass itself had relaxed, each of r²SCAN's forms was undone and relaxed, which can miss a gain. A form one hop away wasn't, and may include one. It's the end of a hop that was recorded, and others may end lower. In, Ga and Zn count as bonded to O, F or N within 2.65, 2.35 and 2.5 Å, and to Cl within 0.35 more. Two anions are bonded within 2.1 Å, or 2.3 with Cl. A metal's count of O leaves out an added O₂. Its bond to O is broken or made if it passes that length by 0.15 Å on both sides. Coordinates are in Å from the middle of the defect's anions, or from the O that has most of a lone hole, as are a form's distances to the chosen site and to other forms. The film's change leaves out any atom that is added or taken out, with its bonds.", "film's_making": "The film is modelled by 8 cubic, periodic and stoichiometric cells of 168 atoms, with no surface and no hydrogen of their own. A learned potential cooled each from a melt, at 10 K/ps from 1,900 to 700 K, at no pressure. r²SCAN relaxed the cells to zero pressure, though a cube keeps a shear stress of about 1 GPa, and aged them: it put a vacancy (neutral, and +2) or a proton at each O, or a hydride beside each metal atom, relaxed, undid that and relaxed again, and kept any form that was over 0.04 eV lower with no O–O or metal–metal bond. A wider search can still find lower ones. A sputtered or ALD film isn't made so, and its structure may differ.", "known_errors": "At 30 sites of ten such defects in three compositions, r²SCAN's search was repeated with up to twice the starts and other random shakes. Of their 55 forms, 51 kept their energy within 0.05 eV. The other four differed by 0.3 to 0.5 eV (20 to 35% of r²SCAN's mean gap), two each way, so a search can miss a lower form. In cells four times as large, relaxed again in r²SCAN at the lower cutoff and with no new search, 55 formation energies moved by 0.13 eV, and 39 levels by 0.12 (root mean squares; both about 9% of that gap). Those of charged added O, of two holes and of two trapped electrons moved by up to 0.5. At the same structures, 16 r²SCAN levels differed in VASP by 0.04 eV, and 47 formation energies by 0.08 (root mean squares; 3 and 6% of that gap).", "lab_check": "No energy or level of this defect in an amorphous film was compared with a measurement, so those and their trends with composition are unchecked. In crystals, the enthalpies of making ZnF₂ and GaF₃ from their metals' oxides and F₂, with O₂ given off, were compared with measured ones, at 298 K and with r²SCAN's harmonic modes. HSE06's were 2.5% off (0.05 eV for each F; a root mean square), within our bar of 0.2 eV, r²SCAN's and DD-PBE0's 3%, and HISS's 6%. HSE06's gap of amorphous InGaZnO₄ is 21% under measured ones, and DD-PBE0's and HISS's are 8 to 9% over.", "cell": {"atoms": "Ga48 Zn24 O96", "side_Å": 12.8, "film's_density_g/cm³": 5.08}, "site": "cell 4, site 161, an O that was chosen at random, apart from its cell's others", "cell's_gap_eV": {"r²SCAN": 1.93, "HSE06": 3.16, "DD-PBE0": 4.5, "HISS": 4.12, "HSE06, relaxed": 3.23}, "calculated_static_permittivity_in_the_correction": 10.4, "charges": [{"charge": "−1", "starting_structures": "45", "it_is": "a fluoride ion", "its_anions": [{"atom": "F", "its_metals_(and_how_many_O_each_has)": "Zn at 2.01 Å (4 O), Ga at 2.07 Å (4 O), Zn at 2.20 Å (4 O)", "Bader_charge_e": -0.8}], "from_the_chosen_site_Å": 3.81, "film's_change": {"furthest_move": "O by 1.14 Å", "move_over_0.5_Å": "4 O, 2 Zn and 1 Ga", "bonds_broken": "1 Ga–O and 1 Zn–O", "bonds_made": "2 Ga–O and 2 Zn–O"}, "atoms_within_3.5_Å_xyz": "F 0.00 0.00 0.00; Zn -1.88 -0.23 -0.69; Ga 1.76 1.05 0.28; Zn 0.95 -1.21 -1.58; O 2.15 0.28 -1.30; O -1.72 1.29 1.42; O -0.92 -1.52 -2.04; O 1.88 0.21 1.97; O 0.95 2.78 0.11; O 0.53 -2.72 1.31; Zn -1.02 2.89 0.52; O -2.12 -2.41 0.30; Ga 1.76 -1.63 2.22; O -2.09 0.93 -2.44", "its_own_atoms'_wavenumbers_cm⁻¹": [376, 290, 168], "formation_energy_eV": {"r²SCAN": -3.49, "HSE06": -3.52, "DD-PBE0": -4.14, "HISS": -4.06, "HSE06, relaxed": -3.54}, "of_which_the_images'_correction_in_r²SCAN_eV": 0.1, "to_add_for_a_free_energy_eV": {"against": "1 bar of F₂"}}], "notes": ["At charge −1, the film doesn't go back once the defect is undone, but in r²SCAN stays 0.17 eV over where it began."], "note_on_the_runs": "A run of rough relaxations has up to four, with the time of all and the steps of the longest.", "run_times": ["rough r²SCAN relaxations of a search, in our DFT code, 14 runs (168 to 169 atoms): 173 to 2,188 s each on 4 vCPUs (AMD EPYC, Intel Xeon).", "relaxations with a learned potential, and not DFT (169 atoms): 8 s on one shared H100.", "r²SCAN relaxation and single point, in our DFT code, 2 runs (168 to 169 atoms): 240 to 346 s each on 8 vCPUs (AMD EPYC, Intel Xeon).", "single points in HSE06, DD-PBE0, HISS, with the search for lower states, in our DFT code (169 atoms): 40 s on one H100.", "HSE06 relaxation and single point, in our DFT code (169 atoms): 22 s on one H100.", "r²SCAN force constants by finite differences, in our DFT code, 2 runs (168 to 169 atoms): 168 to 219 s each on 8 vCPUs (AMD EPYC).", "the molecule F₂ in each method, with its modes, in our DFT code (2 atoms): 292 s on 8 vCPUs (AMD EPYC).", "rough r²SCAN relaxations of a search, in our DFT code (168 atoms): 7 s on one H200.", "r²SCAN relaxation and single point, in our DFT code (168 atoms): 10 s on one H200.", "single points in HSE06, DD-PBE0, HISS, with the search for lower states, in our DFT code (168 atoms): 38 s on one H200.", "HSE06 relaxation and single point, in our DFT code (168 atoms): 18 s on one H200.", "single points in r²SCAN, HSE06, DD-PBE0, HISS, with the search for lower states, in our DFT code (168 atoms): 110 s on one H200.", "single points in HSE06, with the search for lower states, in our DFT code (168 atoms): 33 s on one H200."]}